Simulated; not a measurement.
{"formula": "SrCrRhP2", "space_group": "I-4m2", "property": "orbital make-up of the electronic states", "method": {"name": "r²SCAN, with Löwdin's projections of the states", "program": "our DFT code", "known_error": "In our tests on 61 crystals, our DFT code and VASP agreed within 0.05 eV on a centre and 1 point on a share nine times in ten, but another choice of orbitals often changes a share by 10 to 60% of itself, and typically moves a centre by 0.1 eV, or by 0.3 for an early metal's d and 0.7 for a metal's p."}, "notes": ["Our DFT code projects the states on free atoms' orbitals, made orthogonal by Löwdin's method, and our own script averages over energy, so counts and shares are approximate.", "A shell's centre is the mean energy of the middle 80% of its filled states, over all its element's atoms, and its marks are the means around their 10% and 90% points. Its count includes its share of the bonds, so a formally empty shell has one too.", "Energies are from the Fermi level, and states are counted down to −12 eV, or −17 for Cr 3d and P 3p. A shell may have gaps between its marks, so its centre is a mean and needn't be a level. Weight in a distant band can pull a mark far out, and the centre too.", "Densities of states are of both spins, and are converged to about 5%, except beside narrow peaks and in dips. Those at the Fermi level are averaged over about 0.1 eV, so beside a steep edge they take in its tail.", "The rest of the states lies in shells that aren't named, such as most elements' outer s, or in no orbital, as between the atoms. Most metals' empty p shells aren't projected on, so their neighbours' counts and shares take in part of that weight.", "The empty d shell of Sr is projected on for the shares, and not for the counts.", "The d shell of Sr is wide enough to take in part of the neighbours' states, so its weight at the Fermi level can be too high.", "The remaining notes are on the crystal's structure and ground state.", "r²SCAN can give a metal moments that are too large, or that the real one lacks, and can choose the wrong order."], "structure": {"cell": {"a": 3.954, "c": 11.845}, "sites": [["Sr", "2a", 0, 0, 0], ["Cr", "2c", 0, 0.5, 0.25], ["Rh", "2d", 0, 0.5, 0.75], ["P", "4e", 0, 0, 0.3567]], "relaxed_in": "r²SCAN", "starting_structure": "a calculated one from the Alexandria database"}, "values": {"filled_shells": {"Cr 3d": {"electrons_per_atom": 5.2, "centre_eV": -2.41, "lower_mark_eV": -5.5, "upper_mark_eV": -0.8}, "Rh 4d": {"electrons_per_atom": 8.4, "centre_eV": -3.46, "lower_mark_eV": -5.7, "upper_mark_eV": -1.2}, "P 3p": {"electrons_per_atom": 3.9, "centre_eV": -4.08, "lower_mark_eV": -5.8, "upper_mark_eV": -1.3}}, "states_at_the_fermi_level_per_eV_per_atom": 0.34, "mean_states_per_eV_per_atom_in_ranges_from_the_fermi_level": {"−1.5 to 0 eV": 0.54, "−0.3 to 0 eV": 0.43, "0 to 0.3 eV": 0.31, "0 to 1.5 eV": 0.63}, "shares_at_the_fermi_level_percent": {"P 3p": 28, "Rh 4d": 27, "Cr 3d": 25, "Sr 4d": 11, "the rest": 9}, "states_at_the_fermi_level_per_eV_per_atom_of_its_element": {"Sr 4d": 0.18, "Cr 3d": 0.43, "Rh 4d": 0.47, "P 3p": 0.24}}, "ground_state": {"method": "r²SCAN", "program": "our DFT code", "energy_above_hull_meV_per_atom": 0, "magnetic_order": "antiferromagnetic"}, "notes_on_the_results": {"notes": ["Within 1.5 eV of the Fermi level the density of states, per eV and atom and averaged over about 0.1 eV, is highest (1.21) at +1.10 eV. Within 1.5 eV of the Fermi level it is lowest (0.31) at +0.25 eV."]}, "run_times": {"this_property": ["Our DFT code, r²SCAN single point with density of states, 2 runs (10 atoms, 243 k-points, 1,734-point k-mesh for the density of states, spin-polarised): 34 s each on 16 vCPUs (AMD EPYC).", "Of these, the runs added for the analysis of the shells (methods run: r²SCAN) used 9.1 vCPU-minutes.", "Of these, the runs added for the analysis of the Fermi level (methods run: r²SCAN) used 9.1 vCPU-minutes.", "A calculation may also rest on runs that weren't added for it."]}}